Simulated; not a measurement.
{"formula": "SrMoO4", "space_group": "I4_1/a", "property": "point defect", "of": {"defect": "interstitial Sr"}, "method": {"name": "HSE06 supercell at one k-point, with the atoms held where r²SCAN left them after a search in PBEsol, and corrected for its size", "program": "VASP 6.6.1, with our DFT code for the band gap and the permittivities, and pydefect 0.10.1 for the correction", "known_error": "This sort of defect wasn't checked systematically, but donors' levels deeper than 0.1 eV were 0.3 eV from measured ones on average, and anion vacancies' 0.5 eV."}, "notes": ["Charges from +2 to −2 were calculated, in a supercell of 60 atoms whose images lie 10.4 Å apart. There, at one mean-value k-point, away from Γ, VASP relaxed eleven defect structures with PBEsol, and then, with r²SCAN, the best at each charge that the defect held. A relaxation stops, often at its first step in the second functional, once it is predicted to gain under 4 meV more in the first or 8 meV in the second, and that gain is counted. One that runs out of steps may have up to 50 meV left. The size correction (after Kumagai and Oba) uses a static permittivity of 7.9 to 9.9 by axis.", "Only its likeliest places were calculated, so a lower one may have been missed.", "The remaining notes are on the crystal's structure and ground state.", "In a wide-gap oxide of Ti, V, Nb, Ta, Mo or W, the gap in r²SCAN is typically 0 to 15% below the measured edge of absorption, by our tests."], "caution": "Some of these results are doubtful; see the notes after them.", "structure": {"origin_choice": 2, "cell": {"a": 5.411, "c": 11.984}, "sites": [["Sr", "4a", 0, 0.25, 0.125], ["Mo", "4b", 0, 0.25, 0.625], ["O", "16f", 0.1379, 0.0137, 0.7065]], "relaxed_in": "r²SCAN", "starting_structure": "a measured one from the Crystallography Open Database"}, "values": {"stable_charges": null, "transition_levels": null}, "ground_state": {"method": "r²SCAN", "program": "our DFT code", "energy_above_hull_meV_per_atom": 0, "magnetic_order": "none"}, "notes_on_the_results": {"notes": ["VASP then ran HSE06 on four of the defect's structures and on the perfect cell, with the atoms held. Those are the states that were stable in r²SCAN or might become so, and the hybrid hasn't tested any other charge. The valence-band top is the perfect cell's highest level, moved by r²SCAN's step from its k-point to the true top, and the gap of 5.2 eV is HSE06's by our DFT code.", "Its levels in HSE06 aren't settled, since not every run finished soundly.", "Counting from the valence-band top, the study from r²SCAN's energies, in the same gap, has (+2/+1) at 3.62 eV; (+1/0) at 4.33 eV; (0/−1) at 4.71 eV. Not all of that study's levels are settled.", "These further numbers aren't settled. By HSE06's own states, at +2, +1 and −1, (+2/+1) lies 1.66 eV below the conduction-band bottom, and (+1/−1) lies 0.78 eV below the conduction-band bottom.", "The remaining notes are on the crystal's structure and ground state.", "Learned potentials relaxed some other structures of this formula and put them higher, and DFT didn't calculate them, so one may still be lower."]}, "run_times": {"this_property": ["Our DFT code, r²SCAN single point (12 atoms, 75 k-points): 3 s on 4 vCPUs (AMD EPYC).", "Our DFT code, HSE06 single point with band energies (12 atoms, 32 k-points, bands at 1 k-point): 15 s on 16 vCPUs (AMD EPYC).", "Our DFT code, r²SCAN single point with band energies (12 atoms, 128 k-points, bands at 4 k-points): 11 s on 4 vCPUs (AMD EPYC).", "Our DFT code, r²SCAN DFPT Γ-point phonons, permittivity and Born charges with their ground state (12 atoms, 75 k-points, 75-point k-mesh for the density and further k-points of its own for the field's response): 11 s on 16 vCPUs (AMD EPYC).", "pydefect, finite-size charge corrections, 15 runs: 2 s each on 4 vCPUs, summing to 30 s.", "Its runs, timed or not, include those on the perfect crystal, and the semilocal search for the defect's structures."]}}